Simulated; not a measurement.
{"formula": "LaRhGa4Ge2", "space_group": "P4/mmm", "property": "plasma frequency and Fermi velocity", "method": {"name": "r²SCAN", "program": "The DFT code and BoltzTraP2 26.3.1", "known_error": "In our tests on 28 metals, its plasma frequencies missed the measured ones by 13% in the median and were mostly too high, most of all in the magnets Fe and FeSn, at 1.7 and 2.6 times the measured."}, "notes": ["BoltzTraP2 interpolated the bands from 5808 irreducible k-points. The sums over the Fermi surface are at 300 K, without spin–orbit coupling. The plasma frequency is Drude's, unscreened. All electrons are taken to have one mean free path λ, which isn't calculated. Correlations that make electrons heavier are left out."], "structure": {"cell": {"a": 4.394, "c": 7.87}, "sites": [["La", "1a", 0, 0, 0], ["Rh", "1b", 0, 0, 0.5], ["Ga", "4i", 0, 0.5, 0.335], ["Ge", "2h", 0.5, 0.5, 0.1524]], "relaxed_in": "r²SCAN", "starting_structure": "a calculated one, made by putting other elements into a structure from the Materials Project or the Crystallography Open Database and relaxing it with the learned potential PET-OMat"}, "values": {"plasma_frequency_eV": 3.71, "rms_fermi_velocity_1e5_m_per_s": 5.71, "resistivity_times_mean_free_path_1e-16_ohm_m2": 22.2, "lowest_plasma_frequency_eV": 3.54, "highest_plasma_frequency_eV": 3.78, "resistivity_times_mean_free_path_along_best_axis_1e-16_ohm_m2": 22.2, "resistivity_times_mean_free_path_along_worst_axis_1e-16_ohm_m2": 22.2}, "ground_state": {"method": "r²SCAN", "program": "dft", "energy_above_hull_meV_per_atom": 23, "magnetic_order": "none"}, "notes_on_the_results": {"notes": ["The plasma frequency is 3.78 eV in the ab plane and 3.54 along c, with a root mean square of 3.71. On their own k-mesh, these sums have 0.31 states per eV and atom at the Fermi level."]}, "run_times": {"this_property": ["r²SCAN single point with band energies, 2 runs (8 atoms, 294 k-points): 17 s (bands at 60 k-points) and 25 s (bands at 147 k-points) on 4 vCPUs.", "r²SCAN single point with band energies, 11 runs (8 atoms, 294 k-points): from 11 s (bands at 324 k-points) to 42 s (bands at 1,936 k-points) on 16 vCPUs (AMD EPYC), summing to 3.9 min.", "BoltzTraP2, band interpolation and Boltzmann transport, 5 runs (8 atoms, 4 bands): from 6 s (60 irreducible k-points) to 34 s (2,156 irreducible k-points) on 4 vCPUs (AMD EPYC), summing to 67 s.", "BoltzTraP2, band interpolation and Boltzmann transport (8 atoms, 4 bands, 5,808 irreducible k-points): 2.3 min on 32 vCPUs (Intel Xeon).", "Together these used 2.4 vCPU-hours."]}}